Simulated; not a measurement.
{"formula": "SrNb2O4", "space_group": "Pbcm", "property": "Seebeck coefficient against doping and temperature", "of": {"carriers": "holes"}, "method": {"name": "Boltzmann equation at a constant relaxation time, on r²SCAN's bands with spin–orbit coupling", "program": "The DFT code and BoltzTraP2 26.3.1", "known_error": "In our only tests with gaps over 1 eV in r²SCAN, on three oxides and TiCoSb, whose gaps reach 2.2 eV, it fell short of all 14 measured coefficients, typically by a third. Our checks add no k-points between the lines that a note describes, so a value can occasionally be off by several times what they show, above all where many bands cross near an edge, as in a supercell."}, "notes": ["Each mass is that of one parabolic band with as many holes and the same conductivity or Seebeck coefficient.", "The values without an axis are for grains of all orientations side by side.", "While one sign of carrier conducts, the coefficient depends on how the relaxation time changes with energy, and not on its length. The second set of values has scattering in proportion to the density of states, which in doped crystals missed measurements by more, nearly always falling short, and sometimes had the wrong sign.", "The highest power factor is sought among the dopings of 10¹⁷ to 10²¹ per cm³ that give the coefficient the carriers' own sign, and leave the Fermi level within 0.5 eV of the gap.", "Doping only moves the Fermi level in the static crystal's bands, which is crude at 10²¹ per cm³. Phonon drag and polarons are left out, and whether the crystal can be so doped or so heated isn't calculated.", "The remaining notes are on the crystal's structure and ground state.", "The gap in r²SCAN is typically 20 to 30% too narrow, by our tests."], "structure": {"cell": {"a": 5.092, "b": 12.537, "c": 5.879}, "sites": [["Sr", "4d", 0.1987, 0.0036, 0.25], ["Nb", "4c", 0.3454, 0.25, 0], ["Nb", "4d", 0.1572, 0.7472, 0.25], ["O", "4d", 0.4876, 0.6461, 0.25], ["O", "4d", 0.4886, 0.8507, 0.25], ["O", "8e", 0.0093, 0.1445, 0.5044]], "relaxed_in": "r²SCAN", "starting_structure": "a calculated one from the Materials Project"}, "values": {"net_doping_per_cm3": [1e+18, 1e+19, 1e+20, 1e+21], "seebeck_coefficient_microvolt_per_K": {"300 K": [439, 246, 90, 24], "600 K": [534, 337, 157, 51], "900 K": [590, 395, 208, 81]}, "seebeck_coefficient_with_scattering_by_density_of_states_microvolt_per_K": {"300 K": [389, 199, 54, -5], "600 K": [477, 281, 105, -4], "900 K": [528, 331, 144, 6]}, "seebeck_coefficient_by_axis_microvolt_per_K": {"a": {"300 K": [439, 246, 91, 28], "600 K": [535, 339, 160, 61], "900 K": [596, 400, 214, 96]}, "b": {"300 K": [437, 244, 87, null], "600 K": [528, 331, 150, 10], "900 K": [574, 379, 189, 17]}, "c": {"300 K": [441, 248, 91, 29], "600 K": [537, 340, 161, 61], "900 K": [597, 402, 215, 93]}}, "conductivity_over_relaxation_time_1e18_per_ohm_m_s": {"300 K": [0.041, 0.4, 3.7, 24], "600 K": [0.037, 0.37, 3.5, 23], "900 K": [0.034, 0.33, 3.2, 22]}, "conductivity_over_relaxation_time_by_axis_1e18_per_ohm_m_s": {"a": {"300 K": [0.046, 0.45, 4.2, 29], "600 K": [0.042, 0.42, 3.9, 29], "900 K": [0.038, 0.38, 3.6, 28]}, "b": {"300 K": [0.035, 0.34, 3.1, null], "600 K": [0.031, 0.3, 2.8, 14], "900 K": [0.026, 0.26, 2.4, 12]}, "c": {"300 K": [0.042, 0.42, 3.9, 28], "600 K": [0.039, 0.39, 3.7, 28], "900 K": [0.036, 0.36, 3.5, 27]}}, "undoped_seebeck_coefficient_microvolt_per_K": {"600 K": 142, "900 K": 75}, "undoped_seebeck_coefficient_with_scattering_by_density_of_states_microvolt_per_K": {"600 K": 949, "900 K": 608}, "undoped_seebeck_coefficient_by_axis_microvolt_per_K": {"a": {"600 K": 321, "900 K": 204}, "b": {"600 K": null, "900 K": null}, "c": {"600 K": 185, "900 K": 135}}, "undoped_conductivity_over_relaxation_time_1e18_per_ohm_m_s": {"600 K": 1.8e-05, "900 K": 0.0023}, "undoped_conductivity_over_relaxation_time_by_axis_1e18_per_ohm_m_s": {"a": {"600 K": 1.8e-05, "900 K": 0.0023}, "b": {"600 K": 1.7e-05, "900 K": 0.0022}, "c": {"600 K": 1.8e-05, "900 K": 0.0023}}, "undoped_carriers_of_each_sign_per_cm3": {"600 K": 280000000000000.0, "900 K": 3.9e+16}, "fermi_level_below_the_valence_band_top_eV": {"300 K": [-0.07, 0.0, 0.11, 0.41], "600 K": [-0.19, -0.07, 0.08, 0.4], "900 K": [-0.34, -0.16, 0.04, 0.37]}, "conductivity_mass_in_electron_masses": {"300 K": [0.69, 0.7, 0.76, 1.2], "600 K": [0.76, 0.76, 0.81, 1.2], "900 K": [0.84, 0.84, 0.89, 1.3]}, "seebeck_mass_in_electron_masses": {"300 K": [0.66, 0.66, 0.68, 0.81], "600 K": [0.68, 0.69, 0.71, 0.86], "900 K": [0.72, 0.72, 0.74, 0.94]}, "highest_power_factor_over_relaxation_time_1e10_W_per_m_K2_s": {"300 K": 3.2, "600 K": 8.7, "900 K": 16}, "doping_at_that_power_factor_per_cm3": {"300 K": 4e+19, "600 K": 1e+20, "900 K": 3e+20}, "seebeck_coefficient_at_that_power_factor_microvolt_per_K": {"300 K": 136, "600 K": 137, "900 K": 138}, "gap_of_these_bands_eV": 1.34}, "ground_state": {"method": "r²SCAN", "program": "dft", "energy_above_hull_meV_per_atom": 0, "magnetic_order": "none"}, "notes_on_the_results": {"notes": ["The bands have a gap of 1.34 eV, against a gap of 1.34 eV without spin–orbit coupling.", "The sums count the calculated bands' states within 1.2 eV of the band edges, with BoltzTraP2's limit on the Fermi function's argument (fd._FD_XMAX) set to 60. For the second set, our script finds the mean squared velocity at each energy in bins of 0.005 meV, on up to eight randomly shifted k-meshes.", "BoltzTraP2 interpolated the bands from 1,000 k-points that symmetry leaves distinct, and misses further points near the edges by about 1 meV. The crystal's lattice planes lie up to 12.5 Å apart, so each k-point near a band edge was put on a line of 16 across the zone, at right angles to those planes. As a check, the sums were repeated with lines of half as many, and with a Fourier series that is smoother from one line to the next, each time with other random shifts. That changes the given tables of Seebeck coefficients and conductivities by 5% or less, with a coefficient's size taken as at least 86 μV/K and at most 500. Any that it changes by over 5%, or doesn't give, is null, as is an axis's coefficient wherever its conductivity is. So is any mass or power factor that rests on one, or itself changes by over 10%, or whose best doping isn't settled.", "The undoped values hang on the gap, and the coefficient above all on the assumption that electrons and holes have the same relaxation time. At 600 and 900 K they hold only for a perfect crystal, since a real one's defects can outnumber so few carriers. At 300 K so few carriers cross the gap that they aren't given."]}, "run_times": {"this_property": ["r²SCAN+SOC single point with band energies, 3 runs (28 atoms, 24 k-points): from 44 s (bands at 33 k-points) to 2.3 min (bands at 146 k-points) on 16 vCPUs (AMD EPYC), summing to 4.8 min.", "r²SCAN+SOC single point with band energies, 5 runs (28 atoms, 24 k-points): from 4.6 min (bands at 151 k-points) to 5.7 min (bands at 152 k-points) on 16 vCPUs (Intel Xeon), summing to 26 min.", "BoltzTraP2, band interpolation and Boltzmann transport, 3 runs (28 atoms, 19 bands): from 24 s (530 irreducible k-points) to 35 s (1,000 irreducible k-points) on 4 vCPUs (AMD EPYC), summing to 90 s.", "Together these used 8.3 vCPU-hours."]}}